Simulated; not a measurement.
{"formula": "Pd7InGa2", "space_group": "I4/mmm", "property": "optical response and colour of a metal", "method": {"name": "r²SCAN", "program": "dft", "known_error": "In our tests on 21 metals, its reflectance near 633 nm missed the measured one by 4 percentage points in the median, but by 19 to 28 in copper, TiN and AuAl₂, and in an earlier test by 38 in VN."}, "notes": ["The spectrum is that of independent particles, without local fields or spin–orbit coupling. The free electrons' damping isn't calculated, but taken as 0.1 eV. The transitions between bands are smeared by 0.1 eV, and their lifetimes, which would smooth peaks and dips, are left out.", "A reflectance is a flat surface's at normal incidence, and the colour is that of its mirror reflection in daylight. They and ε are means over polarisations. The film is free-standing and has that mean ε, and the sunlight is AM1.5G. The sphere is far smaller than the wavelength, and a value for a range is a mean over photon energy.", "The lowest plasmon is taken as the first energy at which ε₁ rises through zero with an ε₂ under 2, or under 5 if that zero is sharp."], "structure": {"cell": {"a": 4.075, "c": 19.482}, "sites": [["Pd", "2a", 0, 0, 0], ["Pd", "4d", 0, 0.5, 0.25], ["Pd", "8g", 0, 0.5, 0.0999], ["In", "2b", 0, 0, 0.5], ["Ga", "4e", 0, 0, 0.1746]], "relaxed_in": "r²SCAN", "starting_structure": "a calculated one from the Alexandria database"}, "values": {"unscreened_plasma_energy_of_free_electrons_eV": 4.54, "least_unscreened_plasma_energy_over_polarisations_eV": 4.14, "polarisation_of_plasmon_and_onset": "across c", "lowest_plasmon_eV": null, "interband_onset_eV": null, "reflectance_percent": {"450 nm": 54, "550 nm": 61, "633 nm": 62, "650 nm": 62}, "permittivity_at_633_nm": {"ε1": -7.0, "ε2": 21}, "interband_ε2": {"0.5 eV": 58, "0.75 eV": 56, "1 eV": 51, "1.25 eV": 28, "1.5 eV": 24, "2 eV": 20, "3 eV": 11, "5 eV": 5.3}, "plasmonic_quality_−ε1/ε2_at_633_nm": 0.33, "colour_CIELAB": {"L*": 82, "a*": -1, "b*": 6, "C*": 6}, "sunlight_absorbed_by_an_opaque_piece_percent": 36, "daylight_through_a_10_nm_film_percent": 25, "width_of_hyperbolic_range_eV": 0.0, "absorption_of_a_small_sphere_in_water_um2_per_um3": {"400 to 700 nm": 19, "700 to 1350 nm": 4.8}, "mean_interband_ε2_from_800_to_2500_nm": 43}, "ground_state": {"method": "r²SCAN", "program": "dft", "energy_above_hull_meV_per_atom": 58, "magnetic_order": "none"}, "notes_on_the_results": {"notes": ["The free electrons' plasma energy is 4.54 eV (4.7 across c and 4.1 along c). The plasmon is given for light polarised across c, where the crystal conducts best. That polarisation's ε₁ first rises through zero at 6.78 eV, but with an ε₂ of 3.0 that is too damped to count as a plasmon. With such a loss a zero counts only if its width is under a fifth of its energy, and this one's width is more than that energy. That polarisation has no plasmon up to 24 eV.", "For light polarised across c, the ε₂ of the transitions between bands is already over 1 at 0.3 eV, the lowest energy that is looked at, so no onset is given.", "The absorption of a small sphere of it in water has no strong, clear peak between 0.5 and 5 eV, but rises to 88 μm² per μm³ by 5 eV. The sphere's plasmon needs ε₁ near −3.5 and a small ε₂.", "From 6.79 eV to 6.87 eV, ε₁ is negative for one polarisation and positive for another. But to count as hyperbolic it has to be larger in size than ε₂ in both, and no such range is 0.05 eV wide. Within that stretch it comes nearest at 6.84 eV, where ε is 0.04 + 3.0i across c and −0.05 + 3.3i along c."]}, "run_times": {"this_property": ["r²SCAN single point with independent-particle optics (10 atoms, 512 k-points, 167 bands, k·p interpolation between the k-points): 2.1 min on 4 vCPUs (AMD EPYC)."]}}